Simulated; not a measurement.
{"formula": "Bi2O2S", "space_group": "I4/mmm", "property": "electric field gradients and quadrupole couplings", "method": {"name": "r²SCAN", "program": "dft", "known_error": "In our tests on 74 crystals, 83 quadrupole couplings of various elements lay typically 10% from the measured ones, and within 25% four times in five, though small ones can be far off."}, "notes": ["The gradients are for atoms at rest. Vzz is the tensor's principal value of largest size. A coupling is the size of eQVzz/h, for the isotope's tabulated quadrupole moment Q (Stone, IAEA, INDC(NDS)-0833, 2021, and for Bi arXiv:2503.19488). The gradients are calculated with harder PAW data than usual, which can change the gradients at elements other than Bi by about a tenth.", "Spin–orbit coupling is left out, which can move the gradients at and beside Bi. In our tests it moved some heavy elements' by next to nothing, and Bi's in Bi₂Se₃ by over half.", "The remaining notes are on the crystal's structure and ground state.", "Without spin–orbit coupling, the gap in r²SCAN of a compound of Pb, Bi or Po can be far wider than the real one, as it is in PbTe and Bi₂Te₃.", "With spin–orbit coupling a gap in r²SCAN is usually too narrow, so it needn't be nearer the real one than the gap without."], "values": {"sites": {"Bi": {"Vzz_1e21_V_per_m2": -16.6, "asymmetry": 0.0, "Vzz_axis": "along c", "isotope": "209Bi", "quadrupole_coupling_size_MHz": 169, "highest_NQR_line_MHz": 28.1}, "O": {"Vzz_1e21_V_per_m2": 0.69, "asymmetry": 0.0, "isotope": "17O", "quadrupole_coupling_size_MHz": 0.424, "highest_NQR_line_MHz": 0.127}, "S": {"Vzz_1e21_V_per_m2": -0.3, "asymmetry": 0.0, "isotope": "33S", "quadrupole_coupling_size_MHz": 0.503, "highest_NQR_line_MHz": 0.251}}}, "structure": {"cell": {"a": 3.839, "c": 12.029}, "sites": [["Bi", "4e", 0, 0, 0.356], ["O", "4d", 0, 0.5, 0.25], ["S", "2a", 0, 0, 0]], "relaxed_in": "r²SCAN", "starting_structure": "a calculated one from the Alexandria database"}, "ground_state": {"method": "r²SCAN", "program": "dft", "energy_above_hull_meV_per_atom": 0, "magnetic_order": "none"}, "notes_on_the_results": {"notes": ["By Löwdin's projections, Bi's p orbital along the axis of Vzz holds 0.63 electrons, and the two across it 0.58 each on average. These counts move charge from anions to cations, so they compare only between sites with like neighbours, and to about 0.03 electron. In our tests an imbalance of under 0.2 electron followed the gradient poorly."]}, "run_times": {"this_property": ["r²SCAN single point with electric field gradients (5 atoms, 400 k-points, 800 eV cutoff): 7 s on 4 vCPUs (AMD EPYC).", "r²SCAN single point (5 atoms, 400 k-points): 5 s on 4 vCPUs (AMD EPYC).", "Together these used 48 vCPU-seconds."]}}